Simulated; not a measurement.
{"formula": "KInBrCl", "space_group": "P4mm", "property": "orbital make-up of the electronic states", "method": {"name": "r²SCAN+rVV10, with Löwdin's projections of the states", "program": "our DFT code", "known_error": "In our tests on 61 crystals, our DFT code and VASP agreed within 0.05 eV on a centre and 1 point on a share nine times in ten, but another choice of orbitals often changes a share by 10 to 60% of itself, and typically moves a centre by 0.1 eV, or by 0.3 for an early metal's d and 0.7 for a metal's p."}, "notes": ["Our DFT code projects the states on free atoms' orbitals, made orthogonal by Löwdin's method, and our own script averages over energy, so counts and shares are approximate.", "A shell's centre is the mean energy of the middle 80% of its filled states, over all its element's atoms, and its marks are the means around their 10% and 90% points. Its count includes its share of the bonds, so a formally empty shell has one too.", "Energies are from the valence-band top, and states are counted down to −17 eV. A shell may have gaps between its marks, so its centre is a mean and needn't be a level. Weight in a distant band can pull a mark far out, and the centre too.", "The shares of the highest filled and the lowest empty state are means over any states that are degenerate with them. Those within 0.3 eV can differ, since a flatter band nearby can outweigh that state.", "The rest of the states lies in shells that aren't named, such as most elements' outer s, or in no orbital, as between the atoms. Most metals' empty p shells aren't projected on, so their neighbours' counts and shares take in part of that weight.", "These states are calculated without spin–orbit coupling, which would split Br 4p and In 5p.", "The remaining notes are on the crystal's structure and ground state.", "The gap of a halide in r²SCAN+rVV10 is typically 25 to 35% too narrow, by our tests."], "structure": {"cell": {"a": 4.517, "c": 6.487}, "sites": [["K", "1a", 0, 0, 0], ["In", "1b", 0.5, 0.5, 0.5147], ["Br", "1a", 0, 0, 0.4912], ["Cl", "1b", 0.5, 0.5, 0.0761]], "relaxed_in": "r²SCAN+rVV10", "starting_structure": "a calculated one from the Alexandria database"}, "values": {"filled_shells": {"K 3p": {"electrons_per_atom": 6.0, "centre_eV": -14.09, "lower_mark_eV": -14.2, "upper_mark_eV": -14.0}, "In 5s": {"electrons_per_atom": 1.9, "centre_eV": -3.2, "lower_mark_eV": -5.6, "upper_mark_eV": -0.8}, "In 5p": {"electrons_per_atom": 0.9, "centre_eV": null, "lower_mark_eV": null, "upper_mark_eV": -1.4}, "Br 4p": {"electrons_per_atom": 5.4, "centre_eV": -3.45, "lower_mark_eV": -4.9, "upper_mark_eV": -2.1}, "Cl 3p": {"electrons_per_atom": 5.6, "centre_eV": -3.54, "lower_mark_eV": -4.5, "upper_mark_eV": -3.0}}, "shares_within_0.3_eV_of_the_valence_band_top_percent": {"In 5s": 48, "Br 4p": 32, "In 5p": 10, "Cl 3p": 8, "the rest": 1}, "shares_within_0.3_eV_of_the_conduction_band_bottom_percent": {"In 5p": 81, "Br 4p": 2, "Cl 3p": 1, "In 5s": 1, "the rest": 15}, "shares_of_the_highest_filled_state_percent": {"In 5s": 49, "Br 4p": 33, "In 5p": 9, "Cl 3p": 8, "the rest": 1}, "shares_of_the_lowest_empty_state_percent": {"In 5p": 83, "Br 4p": 1, "the rest": 16}}, "ground_state": {"method": "r²SCAN+rVV10", "program": "our DFT code", "energy_above_hull_meV_per_atom": 56, "magnetic_order": "none"}, "notes_on_the_results": {"notes": ["Part of In 5p lies far down, among the s bands, which pull its lower mark down to −15.7 eV, and can pull its centre too, which comes out at −5.28 eV, so neither is given as a value.", "The highest energy at which K 3p holds most of the states is −13.93 eV, and the next band begins 7.95 eV above that."]}, "run_times": {"this_property": ["Our DFT code, r²SCAN+rVV10 single point with density of states (4 atoms, 144 k-points, 1,296-point k-mesh for the density of states): 35 s on 4 vCPUs (Intel Xeon)."]}}